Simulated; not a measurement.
{"formula": "Cs2Ge3Cl8", "space_group": "C2/m", "property": "band gap", "method": {"name": "HSE06, without phonons or spin–orbit coupling, but for the values that name the coupling", "program": "dft", "known_error": "In our tests on 31 oxides and halides of Zn, Cd, Ga, In, Ge, Sn or Sb, HSE06's gap was nearly always narrower than the measured one, by 0.55 eV on average."}, "notes": ["Coordinates of k are in the reciprocal axes of the conventional cell."], "caution": "The crystal's structure or ground state is in some doubt; see the notes after the results.", "values": {"band_gap_eV": 3.69, "gap_type": "direct", "valence_top_at": "zone-boundary point k = (0.5, 0.5, −0.5)", "conduction_bottom_at": "zone-boundary point k = (0.5, 0.5, −0.5)", "least_direct_gap_eV": 3.69, "band_gap_with_spin_orbit_eV": 3.68}, "structure": {"cell": {"a": 16.065, "b": 7.284, "c": 7.26, "beta": 106.94}, "sites": [["Cs", "4i", 0.262, 0, 0.8004], ["Ge", "2a", 0, 0, 0], ["Ge", "4h", 0, 0.2439, 0.5], ["Cl", "4i", 0.1199, 0, 0.3469], ["Cl", "4i", 0.4051, 0, 0.5446], ["Cl", "8j", 0.0892, 0.2499, 0.866]], "relaxed_in": "r²SCAN+rVV10", "starting_structure": "a calculated one from the Alexandria database"}, "ground_state": {"method": "r²SCAN+rVV10", "program": "dft", "energy_above_hull_meV_per_atom": 105, "band_gap_eV": 3.04, "magnetic_order": "none"}, "notes_on_the_results": {"notes": ["The valence bands are as high at a point near k = (0.11, 0.46, −0.5), to within 0.01 eV.", "The gap with spin–orbit coupling is HSE06's, less the 0.01 eV that the coupling takes from the gap in r²SCAN on this structure.", "The remaining notes are on the crystal's structure and ground state.", "The crystal's relaxation moved far from the starting structure."]}, "run_times": {"this_property": ["HSE06 single point with band energies (13 atoms, 15 k-points, bands at 7 k-points): 19 s on 16 vCPUs (Intel Xeon).", "r²SCAN single point, 2 runs (13 atoms): 14 s (30 k-points) and 30 s (96 k-points) on 4 vCPUs (Intel Xeon).", "r²SCAN single point with band energies, 2 runs (13 atoms, 30 k-points): 13 s (bands at 39 k-points) and 14 s (bands at 76 k-points) on 16 vCPUs (Intel Xeon).", "r²SCAN+SOC single point with band energies (13 atoms, 30 k-points, with a search for the band edges over many further k-points): 23 s on 16 vCPUs (Intel Xeon).", "Together these used 21 vCPU-minutes.", "Of these, the runs added for a study of the band edges with spin–orbit coupling (methods run: r²SCAN, r²SCAN+SOC) used 16 vCPU-minutes.", "A calculation may also rest on runs that weren't added for it."]}}